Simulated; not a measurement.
{"formula": "Sc3InC2", "space_group": "P6_3/mmc", "property": "relaxed structure and formation energy", "method": {"name": "r²SCAN", "program": "dft", "known_error": "On alloys and other crystals with few anions or none in our tests, it missed measured formation enthalpies by 0.05 eV per atom and volumes by 1.5% on average. Its competing phases and elements may have used any of our builds. Put on one zero, their energies agreed within 0.13 meV per atom in nine of ten, but about one magnetic run in fifty ended in another state."}, "notes": ["A learned potential took the relaxation's first steps, and DFT finished it. No distortion of lower symmetry was looked for, except any that an order of spins or orbitals brings, so the crystal may be unstable against one.", "The hull is built from a list of measured and predicted phases of these elements, in the same method. Most of those were relaxed by a learned potential and then loosely by DFT, which in a few left the potential's cell as it was.", "In our tests the cohesive energies of 22 transition metals missed by 0.4 eV per atom on average, and a compound carries its elements' errors in proportion.", "The states at the Fermi level are averaged over about 0.1 eV.", "A label such as Sc1 counts that element's sites, in the structure's order.", "Our list of phases has no other structure of this formula, so none was compared.", "r²SCAN can give a metal moments that are too large, or that the real one lacks, and can choose the wrong order."], "caution": "Some of these results are doubtful; see the notes after them.", "structure": {"cell": {"a": 3.358, "c": 21.155}, "sites": [["Sc", "2a", 0, 0, 0], ["Sc", "4f", "1/3", "2/3", 0.1174], ["In", "2b", 0, 0, 0.25], ["C", "4f", "1/3", "2/3", 0.5685]], "relaxed_in": "r²SCAN", "before_relaxation": {"source": "a calculated one from the Open Quantum Materials Database", "space_group": "P6_3/mmc", "cell": {"a": 3.354, "c": 21.265}, "sites": [["Sc", "2a", 0, 0, 0], ["Sc", "4f", "1/3", "2/3", 0.1176], ["In", "2b", 0, 0, 0.25], ["C", "4f", "1/3", "2/3", 0.5683]]}}, "values": {"formation_energy_eV_per_atom": -0.597, "energy_above_hull_meV_per_atom": 80, "cohesive_energy_eV_per_atom": 5.55, "band_gap_eV": 0.0, "states_at_fermi_level_per_eV_per_atom": 0.27, "unenhanced_sommerfeld_coefficient_mJ_per_K2_per_mol_of_atoms": 0.65, "density_g_per_cm3": 4.4, "volume_Å3_per_atom": 17.21, "magnetic_order": "antiferromagnetic", "kind_of_order_is_decided_in_this_method": true, "net_moment_μB_per_formula_unit": 0.0, "dimensions_of_bonding": 3, "is_polar": false, "nearest_neighbours_Å": {"Sc–C": 2.2, "In–In": 3.36}, "neighbours": {"Sc1": "6 C at 2.42 Å and 12 Sc (6 at 3.15 and 6 at 3.36 Å) [ScC₆ octahedron]", "Sc2": "3 C at 2.20 Å, 9 Sc (3 at 3.15 and 6 at 3.36 Å) and 3 In at 3.41 Å", "In": "6 In at 3.36 Å and 6 Sc at 3.41 Å [anticuboctahedron]", "C": "6 Sc (3 at 2.20 and 3 at 2.42 Å) [CSc₆ octahedron, uneven bonds, angles 86 to 100°]"}, "lowest_mixture_of_other_formulas": [{"formula": "Sc3InC", "space_group": "Pm-3m", "share_of_atoms": 0.833, "formation_energy_eV_per_atom": -0.812, "structure_is_from": "the Materials Project"}, {"formula": "C", "share_of_atoms": 0.167}], "energy_above_that_mixture_meV_per_atom": 80}, "notes_on_the_results": {"notes": ["Through its 6 C, Sc1 shares edges with 12 Sc, and corners with 6 Sc (Sc–C–Sc 171°). Through its 3 C, Sc2 shares edges with 3 Sc, and corners with 9 Sc (Sc–C–Sc 100 to 171°). That count leaves out In.", "The formation energy is relative to hcp Sc (ferromagnetic in r²SCAN, unlike the real metal; the moments lower that metal by about 40 meV per Sc atom), tetragonal In and graphite.", "In its magnetic order, a distortion shifts atoms by up to 0.06 Å, which is averaged out in the structure that is given.", "It has no gap, as the valence and conduction bands overlap, by at least 0.65 eV."]}, "run_times": {"relaxation_and_ground_state": ["The learned potential PET-MAD, first guess at the structure, which DFT may not use (12 atoms): 10 s on 4 vCPUs (Intel Xeon).", "r²SCAN single point, 6 runs (12 atoms): from 16 s (98 k-points, spin-polarised) to 51 s (242 k-points, spin-polarised, light settings) on 4 vCPUs (Intel Xeon), summing to 3.2 min.", "r²SCAN single point, 8 runs (spin-polarised): from 8 s (24 atoms, 121 k-points, light settings) to 64 s (24 atoms, 384 k-points) on 16 vCPUs, summing to 3.0 min.", "r²SCAN relaxation, 3 runs (spin-polarised): from 16 s (12 atoms, 242 k-points, 5 steps) to 37 s (24 atoms, 384 k-points, 3 steps) on 16 vCPUs (AMD EPYC), summing to 74 s.", "r²SCAN single point with band energies, 3 runs (24 atoms, 384 k-points, spin-polarised): from 32 s (bands at 27 k-points) to 62 s (bands at 116 k-points) on 16 vCPUs (AMD EPYC), summing to 2.3 min.", "Together these used 1.9 vCPU-hours."]}}